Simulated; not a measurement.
{"series": "The asymmetric 41.0° boundary (1 -11 7)/(3 -3 1) (Σ57) in cubic conductors", "what_changes": "the conductor", "about": "These values are gathered from the members' own records, and the series may have further members that aren't given here. A pair of members is compared in the methods that have both. The methods disagree on it if two put it in opposite orders, each by more than any stated margin, and it's otherwise too close to tell if one is within that margin. Signs are counted likewise. A percentage is null where the mean size is within the margin. Agreement between methods doesn't show that they're right.", "quantities": [{"quantity": "the specific resistance at 300 K, in fΩ m²", "methods_and_checks": [{"for": ["Cu (fcc)", "Ir (fcc)", "Mo (bcc)", "Rh (fcc)"], "about": "Plane-wave DFT, of one flat boundary in a small repeat, which r²SCAN relaxed from learned potentials' proposals. A resistance is from the Landauer transmission, and leaves out the perfect crystals' ballistic one. This method missed its lab check. As a share of what measured polycrystals show for each boundary crossed, which is itself uncertain by up to twofold, the median resistance of three to five clean general boundaries was about 110% in Al, 30% in Cu and 30% in Ni. Against less certain measurements it was about 110% in Ag, 50% in Au and 90% in Mo. In Zn the search gave too few boundaries to compare. Earlier studies by this method missed too, as real boundaries in bulk metals resisted more than the calculated ones. These energies haven't been compared with measurements."}, {"for": ["Al3Sc (L12)", "CoSi2 (fluorite)", "NiAl (CsCl type)", "NiSi2 (fluorite)", "RuAl (CsCl type)"], "about": "Plane-wave DFT, of one flat boundary in a small repeat, which r²SCAN relaxed from learned potentials' proposals. A resistance is from the Landauer transmission, and leaves out the perfect crystals' ballistic one. We found no usable measurement of the resistance of a boundary or fault in such a compound. On elemental metals' clean boundaries this method missed its lab check, as in earlier studies, since real polycrystals resisted up to several times as much. These energies haven't been compared with measurements."}], "members": [{"member": "Cu (fcc)", "note": "Fewer than two of the independent searches ended on a form that r²SCAN puts within 0.03 J/m² of this one, so a lower one may well exist. One or more candidates' relaxations gave no sound result.", "r²SCAN": 0.194, "PBEsol": 0.192, "LAK": 0.199}, {"member": "Al3Sc (L12)", "r²SCAN": 2.02, "PBEsol": 1.99, "LAK": 2.03}, {"member": "CoSi2 (fluorite)", "note": "In r²SCAN another form, within 0.01 J/m² of this one, resists 7% less.", "r²SCAN": 2.35, "PBEsol": 2.23, "LAK": 2.45}, {"member": "Ir (fcc)", "r²SCAN": 0.628, "PBEsol": 0.612, "LAK": 0.658, "PBEsol+SOC": 0.653}, {"member": "Mo (bcc)", "note": "In r²SCAN another form, within 0.03 J/m² of this one, resists 7% less.", "r²SCAN": 0.997, "PBEsol": 0.957, "LAK": 1.05}, {"member": "NiAl (CsCl type)", "note": "In r²SCAN another form, within 0.01 J/m² of this one, resists 18% less.", "r²SCAN": 1.03, "PBEsol": 0.988, "LAK": 1.09}, {"member": "NiSi2 (fluorite)", "r²SCAN": 3.7, "PBEsol": 3.03, "LAK": 4.21}, {"member": "Rh (fcc)", "r²SCAN": 0.432, "PBEsol": 0.444, "LAK": 0.416}, {"member": "RuAl (CsCl type)", "note": "In r²SCAN another form, within 0.01 J/m² of this one, resists 14% more.", "r²SCAN": 1.34, "PBEsol": 1.28, "LAK": 1.41}], "agreement": {"margin": 0.1, "all methods": {"on_each_member's_sign": {"agree": 9, "disagree": 0}, "on_each_pair's_order": {"agree": 35, "disagree": 0, "too_close_to_tell": 1}}, "PBEsol against r²SCAN": {"on_each_member's_sign": {"agree": 9, "disagree": 0}, "on_each_pair's_order": {"agree": 35, "disagree": 0, "too_close_to_tell": 1}, "mean_difference": -0.108, "mean_absolute_difference_as_percent_of_the_mean_size": 7.8, "mean_absolute_difference_in_changes_between_members_as_percent_of_their_mean_size": 13.9}, "LAK against r²SCAN": {"on_each_member's_sign": {"agree": 9, "disagree": 0}, "on_each_pair's_order": {"agree": 35, "disagree": 0, "too_close_to_tell": 1}, "mean_difference": 0.0913, "mean_absolute_difference_as_percent_of_the_mean_size": 6.7, "mean_absolute_difference_in_changes_between_members_as_percent_of_their_mean_size": 11.1}}}, {"quantity": "the energy, in J/m²", "methods_and_checks": [{"for": ["Cu (fcc)", "Ir (fcc)", "Mo (bcc)", "Rh (fcc)"], "about": "Plane-wave DFT, of one flat boundary in a small repeat, which r²SCAN relaxed from learned potentials' proposals. A resistance is from the Landauer transmission, and leaves out the perfect crystals' ballistic one. This method missed its lab check. As a share of what measured polycrystals show for each boundary crossed, which is itself uncertain by up to twofold, the median resistance of three to five clean general boundaries was about 110% in Al, 30% in Cu and 30% in Ni. Against less certain measurements it was about 110% in Ag, 50% in Au and 90% in Mo. In Zn the search gave too few boundaries to compare. Earlier studies by this method missed too, as real boundaries in bulk metals resisted more than the calculated ones. These energies haven't been compared with measurements."}, {"for": ["Al3Sc (L12)", "CoSi2 (fluorite)", "NiAl (CsCl type)", "NiSi2 (fluorite)", "RuAl (CsCl type)"], "about": "Plane-wave DFT, of one flat boundary in a small repeat, which r²SCAN relaxed from learned potentials' proposals. A resistance is from the Landauer transmission, and leaves out the perfect crystals' ballistic one. We found no usable measurement of the resistance of a boundary or fault in such a compound. On elemental metals' clean boundaries this method missed its lab check, as in earlier studies, since real polycrystals resisted up to several times as much. These energies haven't been compared with measurements."}], "members": [{"member": "Cu (fcc)", "note": "Fewer than two of the independent searches ended on a form that r²SCAN puts within 0.03 J/m² of this one, so a lower one may well exist. One or more candidates' relaxations gave no sound result.", "r²SCAN": 0.98, "PBEsol": 1.02, "RPBE": 0.79}, {"member": "Al3Sc (L12)", "r²SCAN": 1.19, "PBEsol": 1.16, "RPBE": 1.0}, {"member": "CoSi2 (fluorite)", "note": "In r²SCAN another form, within 0.01 J/m² of this one, resists 7% less.", "r²SCAN": 1.22, "PBEsol": 1.11, "RPBE": 0.99}, {"member": "Ir (fcc)", "r²SCAN": 1.79, "PBEsol": 1.96, "RPBE": 1.64}, {"member": "Mo (bcc)", "note": "In r²SCAN another form, within 0.03 J/m² of this one, resists 7% less.", "r²SCAN": 2.3, "PBEsol": 2.23, "RPBE": 2.05}, {"member": "NiAl (CsCl type)", "note": "In r²SCAN another form, within 0.01 J/m² of this one, resists 18% less.", "r²SCAN": 1.41, "PBEsol": 1.32, "RPBE": 1.16}, {"member": "NiSi2 (fluorite)", "r²SCAN": 0.93, "PBEsol": 0.98, "RPBE": 0.82}, {"member": "Rh (fcc)", "r²SCAN": 1.56, "PBEsol": 1.73, "RPBE": 1.41}, {"member": "RuAl (CsCl type)", "note": "In r²SCAN another form, within 0.01 J/m² of this one, resists 14% more.", "r²SCAN": 1.81, "PBEsol": 1.8, "RPBE": 1.61}], "agreement": {"margin": 0.03, "all methods": {"on_each_member's_sign": {"agree": 9, "disagree": 0}, "on_each_pair's_order": {"agree": 33, "disagree": 0, "too_close_to_tell": 3}}, "PBEsol against r²SCAN": {"on_each_member's_sign": {"agree": 9, "disagree": 0}, "on_each_pair's_order": {"agree": 34, "disagree": 0, "too_close_to_tell": 2}, "mean_difference": 0.0133, "mean_absolute_difference_as_percent_of_the_mean_size": 5.6, "mean_absolute_difference_in_changes_between_members_as_percent_of_their_mean_size": 23.2}, "RPBE against r²SCAN": {"on_each_member's_sign": {"agree": 9, "disagree": 0}, "on_each_pair's_order": {"agree": 33, "disagree": 0, "too_close_to_tell": 3}, "mean_difference": -0.191, "mean_absolute_difference_as_percent_of_the_mean_size": 13.0, "mean_absolute_difference_in_changes_between_members_as_percent_of_their_mean_size": 10.8}}}]}